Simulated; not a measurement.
{"formula": "Cs2YbMgBi2", "space_group": "P-4m2", "property": "band gap under pressure", "method": {"name": "r²SCAN+rVV10, from cells of slightly less and more volume with the shape and atoms relaxed, at 0 K", "program": "dft", "known_error": "In our tests of r²SCAN on nine mostly stiff crystals without moments, the gap's dE/d ln V was on average 1.0 eV from the measured one and its dE/dP 7 meV per GPa, though a soft crystal's error per GPa can be many times that."}, "notes": ["The remaining notes are on the crystal's structure and ground state.", "r²SCAN binds trivalent Yb too weakly, by about 0.6 eV for each Yb atom beyond its usual error, and divalent YbCl₂ by 0.4, in our tests against measurement.", "r²SCAN puts ytterbium's filled 4f states too high, so the real gap may be much wider than r²SCAN's.", "With spin–orbit coupling a gap in r²SCAN+rVV10 is usually too narrow, so it needn't be nearer the real one than the gap without."], "caution": "Some of these results are doubtful; see the notes after them.", "values": {"gap_slope_with_pressure_meV_per_GPa": 27.1, "gap_slope_with_log_volume_eV": -0.52, "least_direct_gap_slope_with_log_volume_eV": -0.62, "hydrostatic_bulk_modulus_GPa": 19.1}, "structure": {"cell": {"a": 5.189, "c": 9.017}, "sites": [["Cs", "2g", 0, 0.5, 0.3605], ["Yb", "1a", 0, 0, 0], ["Mg", "1b", 0.5, 0.5, 0], ["Bi", "2g", 0, 0.5, 0.8102]], "relaxed_in": "r²SCAN+rVV10", "starting_structure": "a calculated one from the Open Quantum Materials Database"}, "ground_state": {"method": "r²SCAN+rVV10", "program": "dft", "energy_above_hull_meV_per_atom": 0, "band_gap_eV": 0.12, "band_gap_with_spin_orbit_eV": 0.0, "magnetic_order": "none"}, "notes_on_the_results": {"notes": ["With 1% less and more volume (steps of 0.01 in ln V), and the shape and atoms relaxed, the pressure changes by +0.20 and −0.18 GPa, which is a bulk modulus of 19.1 GPa. Each 1% of volume changes a by 0.28% and c by 0.43%.", "The r²SCAN+rVV10 gap changes by +5 meV when squeezed and by −5 meV when stretched, so dE/d ln V is −0.52 eV and dE/dP is 27.1 meV per GPa.", "The least direct gap changes by +6 meV when squeezed and by −7 meV when stretched, so its dE/d ln V is −0.62 eV and its dE/dP is 32.4 meV per GPa.", "A slope of under 1 eV in the volume is within the method's error, so even its sign is unsure.", "Spin–orbit coupling closes the gap in r²SCAN+rVV10, so these values, which leave it out, may be far off.", "The remaining notes are on the crystal's structure and ground state.", "Spin–orbit coupling takes the ground state's density of states at the Fermi level from 0.00 to 2.40 per eV per atom."]}, "run_times": {"this_property": ["r²SCAN+rVV10 relaxation in a fixed cell, 5 runs (6 atoms, 150 k-points): from 18 s (1 step) to 39 s (4 steps) on 4 vCPUs (Intel Xeon), summing to 2.2 min.", "r²SCAN+rVV10 single point with band energies, 3 runs (6 atoms, 100 k-points, bands at 80 k-points): 38 to 39 s each on 4 vCPUs (Intel Xeon), summing to 1.9 min.", "Together these used 16 vCPU-minutes."]}}